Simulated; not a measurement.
{"formula": "SrZr(PO4)2", "space_group": "P-1", "property": "point defect", "of": {"defect": "Zr on Sr's site"}, "method": {"name": "r²SCAN supercell at one k-point, searched from several starting structures in PBEsol, corrected for its size, and set against HSE06's band edges", "program": "VASP 6.6.1, with our DFT code for the band edges and the permittivity, our DFT code for the search for higher spins, and pydefect 0.10.1 for the correction"}, "notes": ["Charges from +2 to 0 were calculated, in a supercell of 96 atoms whose images lie 10.8 Å apart. There, at one mean-value k-point, away from Γ, VASP relaxed twelve defect structures with PBEsol, and then, with r²SCAN, the best at each charge that the defect held. A relaxation stops, often at its first step in the second functional, once it is predicted to gain under 4 meV more in the first or 8 meV in the second, and that gain is counted. One that runs out of steps may have up to 50 meV left. The size correction (after Kumagai and Oba) uses a static permittivity of 8.6 to 11.8 by axis.", "The remaining notes are on the crystal's structure and ground state.", "The gap in r²SCAN is typically 20 to 30% too narrow, by our tests."], "caution": "Some of these results are doubtful; see the notes after them.", "values": {"host_band_gap_eV": 6.1, "stable_charges": [2, 1, 0], "further_charges_may_be_stable": true, "transition_levels": [{"charges": "+2/+1", "above_valence_band_eV": 4.19, "below_conduction_band_eV": 1.91}, {"charges": "+1/0", "above_valence_band_eV": 5.21, "below_conduction_band_eV": 0.89}], "formation_energy_with_fermi_level_at_valence_band_top_eV": {"+2": -4.9, "+1": -0.72, "0": 4.49}, "formation_energy_with_fermi_level_in_mid_gap_eV": 1.19, "growth_for_these_energies": {"favours_the_defect": "most", "chemical_potentials_from_elements_at_0_K_eV": {"Zr": -4.11, "Sr": -4.21}, "in_equilibrium_with": ["elemental P", "solid Sr₃(PO₄)₂ from the Materials Project", "solid SrZr₄(PO₄)₆ from the Materials Project", "solid ZrO₂ from the Materials Project"]}, "opposite_growth": {"chemical_potentials_from_elements_at_0_K_eV": {"Zr": -9.18, "Sr": -6.75}, "in_equilibrium_with": ["O₂ gas at 1000 K and 1 bar", "solid Sr₃(PO₄)₂ from the Materials Project", "solid SrZr₄(PO₄)₆ from the Materials Project", "solid Sr₂P₂O₇ from the Materials Project"], "adds_to_formation_energy_eV": 2.53}, "unpaired_electrons": {"+2": 0, "+1": 1, "0": 2}, "capture_of_a_carrier": {"charge_before": 1, "captures": "hole", "zero_phonon_line_eV": 4.19, "relaxation_energy_eV": 1.22, "mean_phonon_energy_meV": 78, "huang_rhys_factor": 15.7, "classical_barrier_to_nonradiative_capture_eV": 1.8, "emission_peak_if_radiative_eV": 2.97, "emission_width_at_300_K_eV": 0.76}}, "structure": {"cell": {"a": 5.143, "b": 7.753, "c": 7.911, "alpha": 92.6, "beta": 95.97, "gamma": 90.35}, "sites": [["Sr", "2i", 0.1988, 0.0241, 0.2705], ["Zr", "2i", 0.1614, 0.5268, 0.2224], ["P", "2i", 0.2847, 0.2492, 0.872], ["P", "2i", 0.2995, 0.7098, 0.6251], ["O", "2i", 0.0617, 0.6858, 0.7281], ["O", "2i", 0.0878, 0.2574, 0.7091], ["O", "2i", 0.192, 0.4175, 0.9663], ["O", "2i", 0.2387, 0.0872, 0.961], ["O", "2i", 0.2697, 0.5803, 0.4732], ["O", "2i", 0.3105, 0.8971, 0.5778], ["O", "2i", 0.4301, 0.7266, 0.1679], ["O", "2i", 0.4518, 0.3335, 0.2594]], "relaxed_in": "r²SCAN", "starting_structure": "a calculated one from the Materials Project"}, "ground_state": {"method": "r²SCAN", "program": "our DFT code", "energy_above_hull_meV_per_atom": 5, "magnetic_order": "none"}, "notes_on_the_results": {"notes": ["Aligned by the mean electrostatic potential, HSE06's valence-band top lies 0.82 eV below r²SCAN's, and its conduction-band bottom 0.43 eV above r²SCAN's, whose gap is 4.85 eV with the supercell's settings. Unless it is said below, a deep level stays put while those edges move, so its depth changes by that edge's shift.", "At a charge of +2, it has 8 O at 2.13 to 2.68 Å, where Sr had 9 O at 2.55 to 3.05 Å (of which 1 O is now 3.59 Å away), and lies 0.3 Å off the site, and one O atom has moved 1.0 Å towards the defect's site. At a charge of +1, with one unpaired electron and 96% of the atoms' spin on one Zr, it has 8 O at 2.23 to 2.70 Å, where Sr had 9 O at 2.55 to 3.05 Å (of which 1 O is now 3.51 Å away), and 2 O atoms have moved 0.6 to 0.8 Å off their sites. At a charge of 0, with two unpaired electrons and 71% of the atoms' spin on one Zr, it has 6 O at 2.28 to 2.54 Å, where Sr had 9 O at 2.55 to 3.05 Å (of which 3 O are now 2.83 to 3.50 Å away), and lies 0.4 Å off the site.", "These energies put the crystal 5 meV per atom above its competing phases of other formulas, which is within the functional's error, so it is taken as level with them, which narrows the chemical potentials' range or fixes them.", "Where a closed shell's last filled and first empty orbitals lay close in energy and were at least partly localised, our DFT code relaxed it in r²SCAN both without spin and as a triplet. For the charge of 0, where they lay 0.87 eV apart, the triplet was then relaxed in VASP too, and there it lies 0.15 eV lower than the closed shell, and so takes its place. No state with opposed spins and no net moment was sought.", "At a charge of +1 the defect can capture a hole from the valence-band top, which frees 4.19 eV. The atoms then move, by 2.8 amu^½ Å in mass-weighted distance, and give 1.22 eV to phonons, so the emission peaks at 2.97 eV. Of that relaxation, 0.49 eV is the correction for the cell's size, mostly for the ions' polarisation beyond it. The motion and its forces are only those within the cell. By the forces that set off that motion, the phonons' mean energy is 78 meV, and so the Huang–Rhys factor is 16. That makes the band 0.73 eV wide at half its height in the cold, and 0.76 eV at 300 K. The two states' parabolas cross 1.8 eV up, which is the classical barrier to capture without light. Any error in HSE06's gap passes into these energies. Stiff modes rule the phonons' mean energy, so the Huang–Rhys factor is a lower bound. This isn't the light of a transition within Zr's own d or f shells, which wasn't calculated. The hole is taken from its band's edge, though by this method it first traps itself in this crystal, by 1.15 eV, which would lower the zero-phonon line by as much. In our tests in GaN, this method's emission peaks were 0.15 to 0.9 eV too low.", "Where Zr has a partly filled d or f shell, its levels are less sure, since r²SCAN misplaces such a shell. No run was made at a negative charge, since the search stops where PBEsol shows no level of the defect's own for more electrons, so such a state isn't ruled out.", "O₂ is taken as no richer than at 1000 K and 1 bar, and all else is at 0 K. With the Fermi level less than 2.45 eV above the valence-band top its energy is below zero, so it would form until it had pushed the Fermi level back.", "Each charge's spin was chosen at a k-point that splits degenerate levels, and in PBEsol unless another came close there or a triplet was run as above, so a higher one may be the true one. Only the nearest neighbours are listed, so longer bonds may be left out. HSE06 often makes so wide a gap too narrow, by a few tenths of an eV or, in the widest, by over 2 eV, so levels may lie further from one edge or both than is given, and one just inside the true gap may be missed. The edges' error also passes into the formation energies of charged states, and of those with a shallow or localised carrier."], "on_the_method": {"known_error": "This sort of defect wasn't checked systematically, but donors' levels deeper than 0.1 eV were 0.4 eV from measured ones on average, and anion vacancies' 0.6 eV; formation energies were 0.5 eV off for Schottky and Frenkel pairs, nearly all in halides, and a like calculation of neutral oxygen vacancies was 0.8 eV off."}}, "run_times": {"this_property": ["Our DFT code, r²SCAN single point (24 atoms, 36 k-points): 18 s on 4 vCPUs (Intel Xeon).", "Our DFT code, HSE06 single point with band energies (24 atoms, 16 k-points, bands at 2 k-points): 95 s on 16 vCPUs (AMD EPYC).", "Our DFT code, r²SCAN single point with band energies (24 atoms, 64 k-points, bands at 4 k-points): 11 s on 16 vCPUs (AMD EPYC).", "Our DFT code, r²SCAN DFPT Γ-point phonons, permittivity and Born charges with their ground state (24 atoms, 36 k-points, further k-points of its own for the field's response): 63 s on 16 vCPUs (AMD EPYC).", "pydefect, finite-size charge corrections, 11 runs: 2 to 3 s each on 4 vCPUs (AMD EPYC), summing to 29 s.", "Our DFT code, r²SCAN relaxation of a supercell's atoms, to compare its spins, 2 runs (96 atoms, 1 k-point): 3.4 min (3 steps) and 14 min (spin-polarised, 7 steps) on 4 vCPUs (Intel Xeon).", "Its runs, timed or not, include those on the perfect crystal, and any on an element, but not those behind its hull of competing phases."]}}